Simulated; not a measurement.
{"formula": "Y6NiS4", "space_group": "Cmcm", "property": "relaxed structure and formation energy", "method": {"name": "r²SCAN", "program": "dft", "known_error": "On compounds other than oxides and halides in our tests, it missed measured formation enthalpies by 0.06 eV per atom and volumes by 1.6% on average. Its competing phases and elements may have used any of our builds. Put on one zero, their energies agreed within 0.13 meV per atom in nine of ten, but about one magnetic run in fifty ended in another state."}, "notes": ["A learned potential took the relaxation's first steps, and DFT finished it. No distortion of lower symmetry was looked for, except any that an order of spins or orbitals brings, so the crystal may be unstable against one.", "The hull is built from a list of measured and predicted phases of these elements, in the same method. Most of those were relaxed by a learned potential and then loosely by DFT, which in a few left the potential's cell as it was.", "In our tests the cohesive energies of 22 transition metals missed by 0.4 eV per atom on average, and a compound carries its elements' errors in proportion.", "The states at the Fermi level are averaged over about 0.1 eV.", "A label such as Y1 counts that element's sites, in the structure's order.", "Our list of phases has no other structure of this formula, so none was compared."], "caution": "Some of these results are doubtful; see the notes after them.", "structure": {"cell": {"a": 3.822, "b": 12.871, "c": 20.102}, "sites": [["Y", "4a", 0, 0, 0], ["Y", "4c", 0, 0.1783, 0.25], ["Y", "8f", 0, 0.2736, 0.5871], ["Y", "8f", 0, 0.4419, 0.1666], ["Ni", "4c", 0, 0.8352, 0.25], ["S", "8f", 0, 0.0859, 0.1245], ["S", "8f", 0, 0.3604, 0.0393]], "relaxed_in": "r²SCAN", "before_relaxation": {"source": "a guess, made by putting other elements into another crystal's structure, and relaxing or resizing it with learned potentials", "space_group": "Cmcm", "cell": {"a": 3.838, "b": 12.818, "c": 20.107}, "sites": [["Y", "4a", 0, 0, 0], ["Y", "4c", 0, 0.1765, 0.25], ["Y", "8f", 0, 0.2731, 0.5884], ["Y", "8f", 0, 0.4434, 0.1673], ["Ni", "4c", 0, 0.8357, 0.25], ["S", "8f", 0, 0.0856, 0.1241], ["S", "8f", 0, 0.3603, 0.0393]]}}, "values": {"formation_energy_eV_per_atom": -1.732, "energy_above_hull_meV_per_atom": 6, "cohesive_energy_eV_per_atom": 5.48, "band_gap_eV": 0.0, "states_at_fermi_level_per_eV_per_atom": 0.46, "unenhanced_sommerfeld_coefficient_mJ_per_K2_per_mol_of_atoms": 1.08, "density_g_per_cm3": 4.84, "volume_Å3_per_atom": 22.48, "magnetic_order": "ferromagnetic", "kind_of_order_is_decided_in_this_method": false, "net_moment_μB_per_formula_unit": 0.55, "dimensions_of_bonding": 3, "is_polar": false, "nearest_neighbours_Å": {"Y–S": 2.74, "Y–Ni": 2.78}, "neighbours": {"Y1": "6 S at 2.74 Å [YS₆ octahedron]", "Y2": "2 Ni at 2.78 Å and 2 S at 2.79 Å", "Y3": "5 S (2 at 2.74, 2 at 2.75 and 1 at 2.78 Å) and 1 Ni at 3.56 Å [YS₅ square pyramid]", "Y4": "3 S (1 at 2.77 and 2 at 2.79 Å), 2 Ni at 2.89 Å and 1 Y at 3.35 Å", "Ni": "8 Y (2 at 2.78, 4 at 2.89 and 2 at 3.56 Å)", "S1 and S2": "6 Y at 2.74 to 2.79 Å"}, "shortest_distances_of_other_pairs_Å": {"Ni–Ni": 3.82}, "lowest_mixture_of_other_formulas": [{"formula": "Y6NiS5", "space_group": "C2/m", "share_of_atoms": 0.873, "formation_energy_eV_per_atom": -1.974, "structure_is_from": "Alexandria"}, {"formula": "Y3Ni", "space_group": "Pnma", "share_of_atoms": 0.073, "formation_energy_eV_per_atom": -0.206, "structure_is_from": "the Materials Project"}, {"formula": "Y", "share_of_atoms": 0.054}], "energy_above_that_mixture_meV_per_atom": 6}, "notes_on_the_results": {"notes": ["Through its 2 to 6 S, each Y shares edges with 0 to 12 Y, and corners with 6 to 10 Y (Y–S–Y 85 to 179°). That count leaves out Ni.", "The formation energy is relative to hcp Y (ferromagnetic in r²SCAN, unlike the real metal; the moments lower that metal by about 40 meV per Y atom), ferromagnetic fcc Ni and orthorhombic S₈.", "The relaxed crystal is itself among the listed phases, one built by analogy with a form of Y₆ZnS₄.", "The magnetic order is undecided, since a rougher run with opposed spins, which are slight within the atomic spheres, ended near or below parallel spins and wasn't followed up. DFT often gives a metal weak moments that the real one lacks, so this one's may not be real."]}, "run_times": {"relaxation_and_ground_state": ["The learned potential PET-OMat, first guess at the structure, which DFT may not use (22 atoms): 8 s on 4 vCPUs (Intel Xeon).", "r²SCAN single point (22 atoms, 24 k-points, spin-polarised): 38 s on 4 vCPUs (AMD EPYC).", "r²SCAN single point, 9 runs: from 11 s (22 atoms, 96 k-points, light settings) to 69 s (44 atoms, 48 k-points, spin-polarised, light settings) on 16 vCPUs (AMD EPYC), summing to 5.5 min.", "r²SCAN relaxation, 2 runs (22 atoms, 80 k-points): 29 s (6 steps) and 53 s (spin-polarised, 5 steps) on 16 vCPUs (AMD EPYC).", "r²SCAN single point with band energies (22 atoms, 216 k-points, bands at 112 k-points, spin-polarised): 63 s on 16 vCPUs (AMD EPYC).", "Together these used 2.2 vCPU-hours."]}}